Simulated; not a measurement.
{"property": "core-level binding energies and their shifts (XPS)", "surface": "Si(100)-(2×1), with one OH and one H on each dimer, and every OH on the same side of the row", "species": "IMe (1,3-dimethylimidazol-2-ylidene), after a reaction on the surface. It has become C5H9N2 (with H from the slab, with no bond to the surface). Within the slab 1 O–H bond opened.", "structure_from": "r²SCAN+rVV10 in our DFT code relaxed it, after a search with a learned potential. That search was for the whole adsorbate and met this product on the way, so other products may lie lower, and the barrier to it wasn't calculated. In that functional it lies at -1.25 eV from the clean slab and the free adsorbate.", "series": ["Core levels of the products of the adsorption of IMe on Si(100), changing how the surface is ended"], "slab": "The slab was cut from the bulk crystal, with 7 atomic layers and an H-capped back. The lowest 2 layers and their H are held. The best arrangements from annealing with the learned potential PET-MAD-S were at most 0.01 eV lower in DFT. Here its cell has 56 Si, 32 H, 4 O, 5 C and 2 N in all, on 1.18 nm², which makes 0.85 of the added species per nm². The clean face is metastable, as a rearranged form of a slab of 84 atoms lies about 0.8 eV lower in r²SCAN+rVV10.", "definition": "A binding energy is the energy that takes one electron out of that atom's core shell, with the other electrons relaxed and the nuclei held, as in the main line of an X-ray photoelectron spectrum (XPS). It counts from the clean face's vacuum level, with the substrate's own lines held where they are on the clean face, as spectra are aligned in practice. A measured spectrum counts from the sample's Fermi level, and so lies several eV lower, so it's the distances between the lines here, the substrate's included, that compare with one. A shift is this line less the other, so that a positive one is a higher binding energy. Its initial-state part is the change in the depth of the shell's Kohn–Sham level without a hole, and its final-state part is the rest, which is negative where the hole is better screened. Satellites, multiplets and vibrations are left out.", "method": "Plane-wave PAW DFT in VASP 6.6.1, in r²SCAN, HSE06 and PBEsol, all on that one structure, with a cutoff of 450 eV, real-space projectors, Gaussian smearing of 0.05 eV, a shifted 2×2 mesh, and the Coulomb kernel cut off across the vacuum. The PAW files are Si_GW, H, O, C and N_GW. Each energy is the difference of two self-consistent total energies, with and without the hole (ΔSCF). The hole is spherical and has no spin, and the rest of the core is frozen. The runs have no spin. The electron leaves the slab. Our own classical correction turns the thin slab, with a hole in every cell, into a thick solid with one hole. It treats the hole as a charge in a layered dielectric (after Komsa and Pasquarello, Phys. Rev. Lett. 110, 095505, 2013), whose permittivity is the slab's own answer to a field in r²SCAN. With a hole the bands' fillings are held, with few or no empty bands, so VASP's warnings of too few bands and of their order are expected. The energy is minimised until a step gains under 3 meV, or for at most 16 steps (twice, if those still gain over 30), in PBEsol from the ground state's orbitals, and then in each other functional from the last one's. That aims at the state which grows out of the ground state, though where the hole pulls an empty level down, electrons can drift into it. HSE06 took one point of that mesh, plus r²SCAN's change from there to the whole mesh. Charges are Bader's, from critic2, and count the hole's own. They're only a rough guide to a shift, since a hole makes its atom's basin swell, and the border between two atoms of one element moves easily. So a species' gain of Bader electrons overstates what the hole draws from the slab, most of all where its atom is bonded to the surface. A bond here is a distance within about 0.4 Å of the sum of two covalent radii.", "scale": "The calculation gives only differences, so each functional is made to match one measured line of each element, which no shift depends on: N 1s at 405.52 eV in NH3 gas (as given by Jana and Herbert, 2023); C 1s at 290.84 eV in CH4 gas (as given by Wang and Chong, 2025); O 1s at 539.9 eV in H2O gas (as given by Ozaki et al., 2016); Si 2p3/2 at 107.1 eV in SiH4 gas (our estimate from the 107.3 eV that Ozaki et al., 2016 give for Si 2p, which we take for the doublet's centre).", "known_errors": "Our lab check was on bare and ended faces of Si, Ge, diamond and SiC, small organic molecules on Si and Ge, and bare III–V faces. r²SCAN missed 31 measured shifts between two lines of one element in one sample by 0.12 eV on average, or 25% of their mean size (HSE06 by 0.12 eV and PBEsol by 0.14 eV), and by 0.6 at most, and had the right sign in 24 of the 25 of 0.2 eV or more. It missed 6 distances between lines of unlike elements by 0.17 eV on average, or 0.06% (HSE06 by 0.16 eV and PBEsol by 0.24 eV), and by 0.3 at most. In a change of those from one species or surface to another it missed by 0.23 eV, or 25% of the changes' mean size. That met our own marks. On the molecules by which we chose the PAW files, r²SCAN's shifts differed on average from those of all-electron PySCF, whose whole core relaxes, by 0.04 eV for N (1%; 8 molecules; 0.02 eV in the final-state part alone), 0.05 eV for C (1%; 10 molecules; 0.03 eV in the final-state part alone), 0.03 eV for O (2%; 8 molecules; 0.05 eV in the final-state part alone) and 0.18 eV for Si (7%; 6 molecules; 0.11 eV in the final-state part alone). In tests on a few insulators and semiconductors, a line moved by 0.03 eV on average and 0.16 at most with the holes twice as far apart, at the same coverage (21 holes, in PBEsol); by 0.03 eV on average and 0.10 at most with a thicker slab (9 holes, in PBEsol); by 0.01 eV on average and 0.08 at most with a finer k-mesh (15 holes, in PBEsol); by 0.03 eV on average and 0.13 at most with a cutoff of 600 eV and exact projectors (9 holes, in r²SCAN). No shift of a surface species from a free molecule was checked against measurements, and such a one also has the error of the face's vacuum level. The lines are for this coverage, and include the field of the species in the other cells. In three PBEsol tests outside metals, a quarter of the coverage moved a line by 0.14 to 0.37 eV, or 14 to 27% of the species' change to the vacuum level. A line also depends on its structure: bonds 0.02 Å shorter moved one molecule's Hf 4f by 0.22 eV.", "substrate": {"about": "Its own lines are of a hole on one atom near the clean slab's middle, which is only 6 Å under its outermost atoms, moved by their initial-state shifts to the mean of that element's atoms there.", "binding_energy_eV": {"Si 2p3/2": {"r²SCAN": 103.57, "HSE06": 103.68, "PBEsol": 103.71}}, "standard_deviation_of_those_atoms'_levels_in_r²SCAN_eV": {"Si": 0.15}, "electronic_permittivity_in_the_slab's_middle_in_r²SCAN": 11.4, "change_of_the_vacuum_level_from_the_clean_face's_in_r²SCAN_eV": -1.26}, "lines": [{"line": "N 1s", "atom": "N1", "which_is": "N in C5H9N2 (which has no bond to the surface), bonded to 3 C", "atoms_like_it_with_itself": 2, "bond_lengths_ang": {"C": [1.33, 1.37, 1.46]}, "height_over_the_clean_face's_outermost_heavy_atom_ang": 1.7, "rerun": "So r²SCAN and HSE06 were run again from r²SCAN's own ground state, which stops sooner, with less of that transfer, and those are the values here. Where a transfer is real, the first value may be the better one. PBEsol's correction for the images takes the new dipole too. At first r²SCAN gave 406.66 eV.", "doubt": "Its energy was slow to settle, probably as electrons drifted into a level that the hole pulls down. So every functional's value may include some or all of that transfer, and a measured line may be split, or lie higher. ", "binding_energy_eV": {"r²SCAN": 406.82, "HSE06": 406.89, "PBEsol": 406.83}, "shifts": [{"from": "free IMe's N bonded to 3 C", "eV": {"r²SCAN": 1.01, "HSE06": 1.05, "PBEsol": 0.87}, "initial-state_part_in_r²SCAN_eV": 2.29, "final-state_part_in_r²SCAN_eV": -1.28}], "in_r²SCAN": {"bader_charge_without_and_with_the_hole_e": [-1.35, -1.21], "species'_gain_of_bader_electrons_with_the_hole": 0.15, "range_of_the_like_atoms'_initial-state_shifts_from_this_one_eV": [0.0, 0.16], "correction_for_the_hole's_images_already_included_eV": 3.14}}, {"line": "C 1s", "atom": "C2", "which_is": "C in C5H9N2 (which has no bond to the surface), bonded to 3 H and N", "atoms_like_it_with_itself": 1, "bond_lengths_ang": {"H": [1.09, 1.09, 1.09], "N": [1.46]}, "height_over_the_clean_face's_outermost_heavy_atom_ang": 1.1, "binding_energy_eV": {"r²SCAN": 291.44, "HSE06": 291.48, "PBEsol": 291.32}, "shifts": [{"from": "free IMe's C bonded to 3 H and N", "eV": {"r²SCAN": -0.32, "HSE06": -0.29, "PBEsol": -0.41}, "initial-state_part_in_r²SCAN_eV": 1.13, "final-state_part_in_r²SCAN_eV": -1.45}], "in_r²SCAN": {"bader_charge_without_and_with_the_hole_e": [0.3, -0.74], "species'_gain_of_bader_electrons_with_the_hole": 0.09, "correction_for_the_hole's_images_already_included_eV": 3.02}}, {"line": "C 1s", "atom": "C3", "which_is": "C in C5H9N2 (which has no bond to the surface), bonded to 3 H and N", "atoms_like_it_with_itself": 1, "bond_lengths_ang": {"H": [1.09, 1.09, 1.09], "N": [1.45]}, "height_over_the_clean_face's_outermost_heavy_atom_ang": 2.2, "binding_energy_eV": {"r²SCAN": 292.21, "HSE06": 292.26, "PBEsol": 292.11}, "shifts": [{"from": "free IMe's C bonded to 3 H and N", "eV": {"r²SCAN": 0.46, "HSE06": 0.49, "PBEsol": 0.38}, "initial-state_part_in_r²SCAN_eV": 1.64, "final-state_part_in_r²SCAN_eV": -1.18}], "in_r²SCAN": {"bader_charge_without_and_with_the_hole_e": [0.31, -0.78], "species'_gain_of_bader_electrons_with_the_hole": 0.09, "correction_for_the_hole's_images_already_included_eV": 3.23}}, {"line": "C 1s", "atom": "C4", "which_is": "C in C5H9N2 (which has no bond to the surface), bonded to H and 2 N", "atoms_like_it_with_itself": 1, "bond_lengths_ang": {"H": [1.12], "N": [1.33, 1.34]}, "height_over_the_clean_face's_outermost_heavy_atom_ang": 1.6, "rerun": "So r²SCAN and HSE06 were run again from r²SCAN's own ground state, which stops sooner, with less of that transfer, and those are the values here. Where a transfer is real, the first value may be the better one. PBEsol's correction for the images takes the new dipole too. At first r²SCAN gave 291.58 eV.", "doubt": "Its energy was slow to settle, probably as electrons drifted into a level that the hole pulls down. So every functional's value may include some or all of that transfer, and a measured line may be split, or lie higher. ", "binding_energy_eV": {"r²SCAN": 291.92, "HSE06": 292.08, "PBEsol": 291.87}, "shifts": [{"from": "free IMe's C bonded to 2 N", "eV": {"r²SCAN": 1.87, "HSE06": 1.84, "PBEsol": 1.68}, "initial-state_part_in_r²SCAN_eV": 3.08, "final-state_part_in_r²SCAN_eV": -1.21}], "in_r²SCAN": {"bader_charge_without_and_with_the_hole_e": [0.96, -0.16], "species'_gain_of_bader_electrons_with_the_hole": 0.13, "correction_for_the_hole's_images_already_included_eV": 3.16}}, {"line": "C 1s", "atom": "C5", "which_is": "C in C5H9N2 (which has no bond to the surface), bonded to H, C and N", "atoms_like_it_with_itself": 2, "bond_lengths_ang": {"H": [1.08], "C": [1.36], "N": [1.37]}, "height_over_the_clean_face's_outermost_heavy_atom_ang": 2.3, "doubt": "Its energy was slow to settle, probably as electrons drifted into a level that the hole pulls down. So every functional's value may include some or all of that transfer, and a measured line may be split, or lie higher. ", "binding_energy_eV": {"r²SCAN": 291.69, "HSE06": 291.79, "PBEsol": 291.69}, "shifts": [{"from": "free IMe's C bonded to H, C and N", "eV": {"r²SCAN": 0.81, "HSE06": 0.84, "PBEsol": 0.72}, "initial-state_part_in_r²SCAN_eV": 1.95, "final-state_part_in_r²SCAN_eV": -1.14}], "in_r²SCAN": {"bader_charge_without_and_with_the_hole_e": [0.42, -0.78], "species'_gain_of_bader_electrons_with_the_hole": 0.11, "correction_for_the_hole's_images_already_included_eV": 3.23}}, {"line": "O 1s", "atom": "O6", "which_is": "surface O bonded to Si", "atoms_like_it_with_itself": 1, "bond_lengths_ang": {"Si": [1.59]}, "hydrogen_bonds": ["accepted from O, 1.87 Å from the H"], "height_over_the_clean_face's_outermost_heavy_atom_ang": 0.1, "binding_energy_eV": {"r²SCAN": 533.46, "HSE06": 533.38, "PBEsol": 533.64}, "in_r²SCAN": {"bader_charge_without_and_with_the_hole_e": [-1.52, -0.89], "correction_for_the_hole's_images_already_included_eV": 2.66}}], "agreement_of_the_functionals": {"shifts_whose_sign_they_agree_on": 5, "shifts_whose_sign_they_disagree_on": 0, "their_mean_span": "0.15 eV, or 16% of the shifts' mean size"}, "clean_face's_top_atoms'_binding_energies_in_r²SCAN_eV": ["O bonded to H and Si, 0.0 Å deep: 536.60"], "structure": {"about": "In Å, with z along the outward normal. The atoms with lines are numbered, and the rest of the species and the slab's nearest atoms follow.", "cell_ang": [[10.872, 0.0, 0.0], [0.0, 10.872, 0.0], [0.0, 0.0, 24.0]], "atoms": ["N1 0.00 0.00 0.00", "C2 1.32 0.25 -0.56", "C3 -2.81 -2.11 0.55", "C4 -0.62 -1.17 -0.11", "C5 -0.82 0.90 0.63", "O6 0.76 -3.01 -1.60", "H -0.17 -2.04 -0.65", "N -1.83 -1.05 0.46", "C -1.98 0.24 0.92", "H -2.88 -2.47 1.57", "H -3.78 -1.74 0.21", "H -2.50 -2.93 -0.11", "H -2.88 0.58 1.39", "H -0.54 1.93 0.78", "H 1.23 0.90 -1.43", "H 1.95 0.73 0.18", "H 1.75 -0.70 -0.86", "Si 1.40 -3.08 -3.05", "H -0.61 -4.28 -1.52", "H -4.56 -2.33 -1.83", "H 0.88 -7.71 -1.80", "O 4.03 0.35 -1.64", "H -1.92 0.37 -1.83", "O -1.34 -4.94 -1.67", "H 4.65 1.06 -1.43", "Si 0.50 -7.37 -3.21", "Si -0.23 -3.92 -4.54", "Si 3.22 -4.70 -3.19", "Si -0.41 -9.19 -4.40", "Si 4.27 -0.22 -3.20", "Si 2.39 -1.22 -4.26", "Si -1.15 -5.60 -3.19", "H 3.63 -5.15 -1.82"]}, "run_times": ["the ground state of a slab in VASP, in PBEsol and then r²SCAN, with its answer to a field (99 atoms): 544 s on 16 vCPUs (Intel Xeon).", "the ground state of a slab in VASP, in PBEsol and then r²SCAN and then HSE06 (99 atoms): 731 s on 16 vCPUs (Intel Xeon).", "a core hole of a slab in VASP, in PBEsol and then r²SCAN, 6 runs (99 atoms): 240 to 443 s each on 16 vCPUs (AMD EPYC, Intel Xeon).", "a core hole of a slab in VASP, in PBEsol and then r²SCAN and then HSE06, 6 runs (99 atoms): 341 to 501 s each on 16 vCPUs (AMD EPYC, Intel Xeon).", "a core hole of a slab in VASP, in r²SCAN, 2 runs (99 atoms): 568 to 602 s each on 16 vCPUs (AMD EPYC).", "a core hole of a slab in VASP, in r²SCAN and then HSE06, 2 runs (99 atoms): 482 to 720 s each on 16 vCPUs (AMD EPYC, Intel Xeon)."]}